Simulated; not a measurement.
{"formula": "V3CP", "space_group": "Cmcm", "property": "dilute substitutional solute", "of": {"solute": "Ti"}, "method": {"name": "r²SCAN supercell, relaxed in a fixed cell and corrected for its strain", "program": "dft", "known_error": "In pure non-magnetic metals, plain r²SCAN missed 22 measured heats of solution by 0.13 eV on average and up to 0.5, 32 changes of volume by 0.6 Å³ and up to 3.8, with transition metals' the worst, and 18 bindings with a vacancy by 0.07 eV and up to 0.2, and all three heats at saturation were 0.3 to 0.7 eV too high; no compound was checked."}, "notes": ["One atom of Ti took the place of one of V or P or C in a supercell of 60 atoms that repeats every 9.3 Å, and the atoms were relaxed in the fixed cell. Each of four unlike sites was calculated.", "An element's sites are numbered in the order in which the structure lists them."], "caution": "Some of these results are doubtful; see the notes after them.", "structure": {"cell": {"a": 3.108, "b": 9.623, "c": 7.479}, "sites": [["V", "4c", 0, 0.0641, 0.25], ["V", "8f", 0, 0.3648, 0.0551], ["C", "4a", 0, 0, 0], ["P", "4c", 0, 0.746, 0.25]], "relaxed_in": "r²SCAN", "starting_structure": "a calculated one from the Materials Project"}, "values": {"replaces": "V", "site": ["V", "8f", 0, 0.3648, 0.0551], "heat_of_solution_from_its_element_eV": -0.89, "chemical_potential_of_the_replaced_atom_for_that_heat_from_its_element_eV": -0.32, "heat_of_solution_at_saturation_eV": 0.35, "change_of_volume_Å3_per_solute_atom": 2.8}, "ground_state": {"method": "r²SCAN", "program": "dft", "energy_above_hull_meV_per_atom": 11, "magnetic_order": "none"}, "notes_on_the_results": {"notes": ["Its heat of solution on V2 is −0.89 eV, counted from ω-Ti (space group P6/mmm, lower in r²SCAN than its usual form), so dissolving it gives off heat. That is for the growth of the host that favours the solute most, with a chemical potential, counted from the element at 0 K, of −0.32 eV for V, in equilibrium with solid V₆C₅ from the Materials Project, solid V₃P from the Materials Project and solid V₁₈C₂P₉ from the Materials Project. The heat would be −0.85 eV on V1, 1.34 eV on P and 4.18 eV on C, in the growth that favours each. At saturation the heat on V2 is 0.35 eV, with chemical potentials, counted from the elements at 0 K, of −1.24 eV for Ti and −0.32 eV for V, in equilibrium with solid V₆C₅ from the Materials Project, solid V₃P from the Materials Project, solid V₁₈C₂P₉ from the Materials Project and solid TiVP from the Materials Project. The higher the heat at saturation, the less dissolves.", "With the Ti on V2, relaxing moves the nearest atoms: 2 C by 0.04 Å outwards; 2 P by 0.04 Å outwards. The Ti stays on the site, and as nearest neighbours has 2 C at 2.11 Å and 2 P at 2.45 Å. By the cell's stress and the host's bulk modulus, each atom of Ti would swell the crystal by 2.8 Å³, or 25% of a mean atom's volume. The Ti has next to no moment.", "On V1 the Ti would change the volume by +2.8 Å³, and has 2 C at 2.02 Å and 2 P at 2.43 Å. On P it would change the volume by +5.1 Å³, and has 9 V at 2.42 to 2.82 Å and 2 C at 2.60 Å. On C it would change the volume by +14.1 Å³, ends 0.93 Å off the site, and has 3 V at 2.04 to 2.43 Å and 1 P at 2.39 Å.", "No site between the atoms was calculated. Each cell was relaxed again after the Ti had been pushed 0.3 Å off its place, so that no symmetry could hold it. That lowered the cell's energy by 0.67 eV for the lone Ti on C, and the results above are for that form. A lower form may still have been missed. Zero-point motion and the entropy of vibrations are left out."]}, "run_times": {"this_property": ["Choice of a supercell: 2 s on 16 vCPUs (Intel Xeon).", "r²SCAN single point, 13 runs: from 23 s (10 atoms, 1,440 k-points) to 6.9 min (60 atoms, 240 k-points) on 16 vCPUs, summing to 26 min.", "r²SCAN relaxation in a fixed cell, 13 runs (60 atoms, 3×3×3 k-mesh): from 16 s (5 steps) to 4.0 min (14 steps) on 16 vCPUs, summing to 13 min.", "Together these used 10 vCPU-hours.", "Its runs, timed or not, include those on the perfect crystal, but not any shared ones behind its elements' energies and its competing phases."]}}